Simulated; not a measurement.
{"formula": "Rh5CuAl6", "space_group": "Immm", "property": "optical response and colour of a metal", "method": {"name": "r²SCAN", "program": "dft", "known_error": "In our tests on 21 metals, its reflectance near 633 nm missed the measured one by 4 percentage points in the median, but by 19 to 28 in copper, TiN and AuAl₂, and in an earlier test by 38 in VN."}, "notes": ["The spectrum is that of independent particles, without local fields or spin–orbit coupling. The free electrons' damping isn't calculated, but taken as 0.1 eV. The transitions between bands are smeared by 0.1 eV, and their lifetimes, which would smooth peaks and dips, are left out.", "A reflectance is a flat surface's at normal incidence, and the colour is that of its mirror reflection in daylight. They and ε are means over polarisations. The film is free-standing and has that mean ε, and the sunlight is AM1.5G. The sphere is far smaller than the wavelength, and a value for a range is a mean over photon energy. The dip is the lowest clear local minimum from 390 to 750 nm, and its place is only rough.", "The lowest plasmon is taken as the first energy at which ε₁ rises through zero with an ε₂ under 2, or under 5 if that zero is sharp. The strongest peak of energy loss can lie far higher. Over 8 eV ε₁ often grazes zero, so the plasmon can be many eV wide, and another zero could have counted. Its energy hasn't been tested against measurement."], "values": {"unscreened_plasma_energy_of_free_electrons_eV": 4.42, "least_unscreened_plasma_energy_over_polarisations_eV": 3.54, "polarisation_of_plasmon_and_onset": "along a", "lowest_plasmon_eV": 19.87, "interband_onset_eV": null, "reflectance_percent": {"450 nm": 38, "550 nm": 48, "633 nm": 57, "650 nm": 59}, "permittivity_at_633_nm": {"ε1": -5.1, "ε2": 12}, "dip_in_reflectance": {"wavelength_nm": 390, "reflectance_percent": 33}, "interband_ε2": {"0.5 eV": 58, "0.75 eV": 41, "1 eV": 44, "1.25 eV": 28, "1.5 eV": 19, "2 eV": 11, "3 eV": 7.7, "5 eV": 5.6}, "plasmonic_quality_−ε1/ε2_at_633_nm": 0.44, "colour_CIELAB": {"L*": 75, "a*": 4, "b*": 11, "C*": 12}, "sunlight_absorbed_by_an_opaque_piece_percent": 40, "daylight_through_a_10_nm_film_percent": 40, "width_of_hyperbolic_range_eV": 0.0, "absorption_of_a_small_sphere_in_water_um2_per_um3": {"400 to 700 nm": 25, "700 to 1350 nm": 5.1}, "mean_interband_ε2_from_800_to_2500_nm": 36}, "structure": {"cell": {"a": 4.238, "b": 5.857, "c": 12.768}, "sites": [["Rh", "2a", 0, 0, 0], ["Rh", "4i", 0, 0, 0.3319], ["Rh", "4j", 0.5, 0, 0.1639], ["Cu", "2d", 0.5, 0, 0.5], ["Al", "4h", 0, 0.2466, 0.5], ["Al", "8l", 0, 0.2513, 0.167]], "relaxed_in": "r²SCAN", "starting_structure": "a calculated one from the Alexandria database"}, "ground_state": {"method": "r²SCAN", "program": "dft", "energy_above_hull_meV_per_atom": 35, "magnetic_order": "none"}, "notes_on_the_results": {"notes": ["The free electrons' plasma energy is 4.42 eV (5.2 along a, 3.5 along b and 4.4 along c). The plasmon is given for light polarised along a, where the crystal conducts best. That polarisation's ε₁ first rises through zero at 2.77 eV, but with an ε₂ of 8.1 that is too damped to count as a plasmon. The lowest zero that is sharp, or has little loss, is the plasmon at 19.87 eV.", "Up to 8 eV, the mean ε₂ of the transitions between bands has a local peak of 8.9 at 6.2 eV. For light polarised along a, the ε₂ of the transitions between bands is already over 1 at 0.3 eV, the lowest energy that is looked at, so no onset is given. A clear window, in which it stays under 1 just above the plasmon, is looked for only where the plasmon lies under 5 eV.", "At 633 nm, depending on the polarisation, it reflects 60% along a, 53% along b and 58% along c, a contrast of 7 points.", "Between 0.5 and 5 eV, a small sphere of it in water absorbs with its most prominent peak at 4.82 eV, where its cross-section for each volume is 54 μm² per μm³ and ε is 0.86 + 6.2i for the polarisation that absorbs most. The sphere's plasmon needs ε₁ near −3.5 and a small ε₂.", "From 2.33 eV to 2.77 eV, ε₁ is negative for one polarisation and positive for another, and that is the widest of several such stretches. But to count as hyperbolic it has to be larger in size than ε₂ in both, and no such range is 0.05 eV wide. Within that stretch it comes nearest at 2.65 eV, where ε is −0.25 + 8.5i along a, 0.86 + 10i along b and −0.71 + 8.0i along c."]}, "run_times": {"this_property": ["r²SCAN single point with independent-particle optics (12 atoms, 432 k-points, 137 bands, k·p interpolation between the k-points): 2.2 min on 4 vCPUs (AMD EPYC)."]}}